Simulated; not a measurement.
{"formula": "TiPd14Sn", "space_group": "P4/mmm", "property": "band gap", "method": {"name": "HSE06, without phonons or spin–orbit coupling", "program": "dft", "known_error": "In our tests HSE06 closed several narrow gaps, of up to 0.3 eV, and an optical one of 0.75 eV. A zero can also be false where the real crystal has a lower symmetry."}, "structure": {"cell": {"a": 5.591, "c": 7.761}, "sites": [["Ti", "1a", 0, 0, 0], ["Pd", "1b", 0, 0, 0.5], ["Pd", "1d", 0.5, 0.5, 0.5], ["Pd", "2e", 0, 0.5, 0.5], ["Pd", "2f", 0, 0.5, 0], ["Pd", "8r", 0.2462, 0.2462, 0.2461], ["Sn", "1c", 0.5, 0.5, 0]], "relaxed_in": "r²SCAN", "starting_structure": "a calculated one from the Alexandria database"}, "values": {"band_gap_eV": 0.0, "band_gap_with_spin_orbit_eV": null}, "ground_state": {"method": "r²SCAN", "program": "dft", "energy_above_hull_meV_per_atom": 35, "band_gap_eV": 0.0, "band_gap_with_spin_orbit_eV": 0.0, "magnetic_order": "none"}, "notes_on_the_results": {"notes": ["HSE06 with spin–orbit coupling wasn't run, since so plain a metal would have no gap with it either."]}, "run_times": {"this_property": ["HSE06 single point with band energies (16 atoms, 64 k-points, bands at 8 k-points): 63 s on 16 vCPUs (Intel Xeon)."]}}